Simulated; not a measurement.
{"formula": "Sr2Au3AlSn4", "space_group": "P-4m2", "property": "Mössbauer parameters", "of": {"nucleus": "197Au"}, "method": {"name": "r²SCAN", "program": "dft", "known_error": "Those of linear gold(I) were 11 to 38% too small, and those of square-planar gold(III) up to 1.9 mm/s off, most of all where the measured one is near zero."}, "notes": ["Spin–orbit coupling is left out, which can move the gradients at and beside Au and Sn. In our tests it moved some heavy elements' by next to nothing, and Bi's in Bi₂Se₃ by over half.", "The line was fitted to shifts from −1.47 to +2.45 mm/s, so one outside that range may be further off.", "The remaining notes are on the crystal's structure and ground state.", "r²SCAN puts grey tin, the reference for Sn, about 0.1 eV per atom too far below white tin, the metal (against the real difference in Mehl et al., arXiv:2010.07168). So a metal's formation energy can be about 0.1 eV too high for each Sn atom, as our fit to measured intermetallics also finds, with a wide scatter. That changes its energy above the hull only where elemental Sn is a competing phase."], "structure": {"cell": {"a": 4.549, "c": 12.016}, "sites": [["Sr", "2g", 0, 0.5, 0.2499], ["Au", "1a", 0, 0, 0], ["Au", "2g", 0, 0.5, 0.6422], ["Al", "1b", 0.5, 0.5, 0], ["Sn", "1c", 0.5, 0.5, 0.5], ["Sn", "1d", 0, 0, 0.5], ["Sn", "2g", 0, 0.5, 0.8652]], "relaxed_in": "r²SCAN", "starting_structure": "a calculated one from the Alexandria database"}, "values": {"sites": {"Au1": {"isomer_shift_mm_per_s": null, "quadrupole_splitting_mm_per_s": -1.26, "Vzz_1e21_V_per_m2": -11.9, "asymmetry": 0, "Vzz_axis": "along c"}, "Au2": {"isomer_shift_mm_per_s": null, "quadrupole_splitting_mm_per_s": -1.48, "Vzz_1e21_V_per_m2": -13.9, "asymmetry": 0.16, "Vzz_axis": "along c (towards a neighbouring Sn)"}}}, "ground_state": {"method": "r²SCAN", "program": "dft", "energy_above_hull_meV_per_atom": 41, "magnetic_order": "none"}, "notes_on_the_results": {"notes": ["The parameters are for atoms at rest. Velocities are for the γ ray of 77.3 keV. The splitting has the sign of eQVzz, for the ground level's tabulated quadrupole moment Q of +547 mb (Stone, IAEA, INDC(NDS)-0833, 2021). A site's number counts its element's sites in the structure's order.", "At Au1 the isomer shift comes out as +2.15 mm/s.", "At Au2 the isomer shift comes out as +3.02 mm/s.", "By Löwdin's projections in the DFT code, Au1's d orbitals hold 9.65 electrons, and dxy + dx²−y² − (dxz + dyz)/2 − dz² is +0.02, with z along the axis of Vzz; Au2's d orbitals hold 9.63 electrons, and dxy + dx²−y² − (dxz + dyz)/2 − dz² is +0.01, with z along the axis of Vzz. These counts move charge from anions to cations, so they compare only between sites with like neighbours, and to about 0.03 electron. A positive imbalance makes Vzz more positive, but uneven p orbitals, which aren't counted, often outweigh it.", "The isomer shift is against a source in Pt, from the density at the nucleus by a straight line that is fitted to the measured shifts of 12 sites. It misses those by nearly a fifth of their range, so the shift isn't given as a value."]}, "run_times": {"this_property": ["r²SCAN single point with electric field gradients (10 atoms, 1,620 k-points): 3.2 min on 4 vCPUs (Intel Xeon).", "r²SCAN single point with electric field gradients on a coarser k-mesh as a check (10 atoms, 768 k-points): 2.0 min on 4 vCPUs (Intel Xeon).", "r²SCAN single point (10 atoms, 384 k-points): 46 s on 4 vCPUs (AMD EPYC).", "Together these used 24 vCPU-minutes."]}}